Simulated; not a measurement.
{"formula": "Cu2HgGeSe2S2", "space_group": "C2", "property": "lattice thermal conductivity", "of": {"temperature_K": 600}, "method": {"name": "the phonons' Boltzmann equation with three-phonon, four-phonon and isotope scattering but none by electrons, and wave-like tunnelling between branches, on forces from r²SCAN", "program": "The DFT code, phono3py 4.13 and FourPhonon 1.3, with our own scripts for the force constants", "known_error": "In our tests near 300 K, some in PBEsol, crystals that were too anharmonic for this method or had imaginary modes came out at 0.3 to 4 times the measured value."}, "notes": ["Se and S are ordered here on sites with like surroundings, over which a real sample may mix them at random. The conductivity is the ordered model's. Scattering by disorder is left out, so the disordered alloy's may be several times lower, above all where it mixes unlike masses.", "In r²SCAN the crystal has no gap, or one of under 0.1 eV. Heat that electrons carry, which is most of a good metal's, is left out, and so is their scattering of phonons. In our test, InAs, InSb and black phosphorus, whose calculated gaps are under 0.1 eV, came within 13% of their measured conductivities. Cu, TiC and θ-TaN came within 15% of the lattice's part in published calculations that have that scattering, but W was 4 times as high. Al was about 2 to 3.5 times as high as published even without it. TiN, HfN, TaC and NbC, which were checked for their high values, were 4 to 9 times as high as published lattice parts.", "The supercells' electrons are smeared by 0.2 eV, which weakens any anomaly that comes from the Fermi surface.", "Wavevectors q are in the reciprocal axes of the conventional cell.", "The values leave out spin–orbit coupling.", "The remaining notes are on the crystal's structure and ground state.", "The ground state's two gaps alone don't show whether spin–orbit coupling has inverted the bands.", "r²SCAN puts Cu's and Ag's filled d levels too high, so such a compound's gap is typically 0.6 to 1.1 eV too narrow, and can close."], "caution": "Some of these results are doubtful; see the notes after them.", "values": {"conductivity_W_per_m_K": null}, "structure": {"cell": {"a": 12.11, "b": 5.64, "c": 5.656, "beta": 117.1}, "sites": [["Cu", "4c", 0.2505, 0, 0.2803], ["Hg", "2a", 0, 0.5024, 0], ["Ge", "2b", 0, 0.0176, 0.5], ["Se", "4c", 0.1398, 0.7805, 0.8652], ["S", "4c", 0.1323, 0.234, 0.4036]], "relaxed_in": "r²SCAN", "starting_structure": "a calculated one from the Open Quantum Materials Database"}, "ground_state": {"method": "r²SCAN", "program": "dft", "energy_above_hull_meV_per_atom": 19, "magnetic_order": "none"}, "notes_on_the_results": {"notes": ["The conductivity isn't settled, since in displacements as large as thermal motion's at 600 K the cubic forces are 33.2% of the harmonic ones, and we trust force constants of the lattice at rest only up to 30%. The fitted force constants give no imaginary phonon.", "Its phonons' widths are on average 10.4% of their frequencies, where we trust this perturbation theory only up to 8%. Without four-phonon scattering, whose calculated rates are unsure once they are so high, the mean width would be 6.5%. The solution itself came to 0.65 W/(m K), as a mean over directions. That and the figures below may be far off, and count as no values. In our tests, crystals that were too anharmonic mostly came out at 0.4 to 0.9 times their measured conductivities, but CuI at 4 times. The force constants were fitted to the forces in 178 randomly displaced supercells, without the long-range forces of Born charges, which need a gap.", "By direction, the solution came to 0.62 W/(m K) along a, 0.65 along b and 0.74 along c, and its principal values are 0.57, 0.65 and 0.74. The lowest lies 6° from the normal to b and c.", "The heat capacity is 1.89 MJ/(m³ K). In displacements as large as classical thermal motion's, the cubic forces are 33% of the harmonic ones. The strongest bonds set that figure, which says little of a loosely held atom. Over all the modes, most of which carry little heat, the phonons' widths are on average 10.4% of their frequencies, and would be 6.5% without four-phonon scattering. Four-phonon collisions make 40% of the scattering of those that carry the heat.", "Half of the heat is carried by phonons below 23 cm⁻¹, and nine tenths below 84, in a spectrum that reaches 361 and whose widest gap runs from 287 to 330. Half is carried by free paths of over 20 nm, in modes that hold 0.26% of the heat capacity. Half is carried by phonons that are faster than 1.8 km/s, and half by those that live longer than 10 ps. These medians follow whichever modes still carry the heat, so more scattering can raise them.", "By frequency, in steps of 20 cm⁻¹ from zero, the shares of the heat are 39, 33, 8, 9, 6 and 3%, with 3% above 120. By branch, counted from the lowest at each wavevector, the first 6 carry 32, 28, 13, 4, 6 and 4%, and the other 18 together 14%.", "These are the 8 modes with the largest shares of the heat on this mesh of 1,210 wavevectors, each with its number of equivalent wavevectors, its frequency, speed and lifetime, and their joint share: branch 2 at q = (0, 1/11, 0), ×2, 14 cm⁻¹, 2.4 km/s, 52 ps, 4.1%; branch 1 at q = (0, 0, 1/11), ×2, 11 cm⁻¹, 2.2 km/s, 50 ps, 3.6%; branch 1 at q = (1/5, 1/11, −1/11), ×4, 15 cm⁻¹, 1.7 km/s, 42 ps, 3.2%; branch 3 at q = (1/5, 0, 0), ×2, 23 cm⁻¹, 3.4 km/s, 18 ps, 3.1%; branch 2 at q = (0, 0, 1/11), ×2, 14 cm⁻¹, 2.3 km/s, 38 ps, 2.9%; branch 2 at q = (0, 1/11, 1/11), ×4, 16 cm⁻¹, 2.1 km/s, 26 ps, 2.9%; branch 3 at q = (0, 1/11, 0), ×2, 21 cm⁻¹, 3.7 km/s, 15 ps, 2.9%; branch 1 at q = (1/5, 0, −1/11), ×2, 11 cm⁻¹, 2.1 km/s, 42 ps, 2.8%. The modes nearest Γ also stand for the longer waves that the mesh misses, so their shares, and those of the lowest frequencies, depend on the mesh. The four-phonon rates are sampled at random, so the lifetime and share of a mode that is scattered mostly that way can be far off.", "It would be 63% higher without four-phonon scattering, the same with one isotope of each element, and the same by relaxation times, which treat every collision as resisting the flow. Tunnelling between modes gives 24% of it, or 0.16 W/(m K), which is left out of the shares of the heat above. Our own correction for the longest sound waves, which phono3py's mesh samples poorly, gives 14% of the conductivity. In grains of 100 nm, whose walls scatter every phonon, it is 0.53 W/(m K), or 82% as much. Of the heat in those grains, tunnelling aside, half is carried below 28 cm⁻¹ and nine tenths below 89, and the lowest three branches carry 63%. With the bulk crystal's tunnelling, the conductivity within such a grain is 0.50 W/(m K) along a, 0.53 along b and 0.58 along c. Tunnelling isn't calculated again for the mean values without four-phonon scattering, with one isotope of each element and in grains, but is held at 0.16 W/(m K).", "By the fitted force constants, the lowest optical mode at Γ is 40 cm⁻¹, moving the atoms mostly along c, with 49% of its kinetic energy on Hg, 29% on Cu and 16% on Se; and the lowest mode of the waves that double the cell, at the zone-boundary point q = (1, 0, 0), is 33 cm⁻¹, moving the atoms mostly along b, with 80% of its kinetic energy on Hg. Under 40 cm⁻¹ the fit can be off by tens of cm⁻¹, and can hide a weak instability.", "At 600 K its phonons are strongly damped. Heat then also shifts their frequencies, which is left out, and can change the value by a third or more.", "A separate calculation of its harmonic spectrum, by frozen waves, found no imaginary mode at its own wavevectors."]}, "run_times": {"this_property": ["Drawing of randomly displaced supercells: 1 s on 4 vCPUs (Intel Xeon).", "r²SCAN single point, 182 runs: from 13 s (24 atoms, 32 k-points) to 81 s (40 atoms, 72 k-points) on 16 vCPUs (AMD EPYC), summing to 84 min.", "phono3py and FourPhonon, phonon Boltzmann transport with three-phonon scattering and randomly sampled four-phonon processes, after a fit of force constants to given forces (8 atoms, 1,210 three-phonon q-points): 5.0 min on 16 vCPUs (AMD EPYC).", "Together these used 24 vCPU-hours."]}}